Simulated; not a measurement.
{"formula": "Sc5Sn3S", "space_group": "P6_3/mcm", "property": "optical response and colour of a metal", "method": {"name": "r²SCAN", "program": "dft", "known_error": "In our tests on 21 metals, its reflectance near 633 nm missed the measured one by 4 percentage points in the median, but by 19 to 28 in copper, TiN and AuAl₂, and in an earlier test by 38 in VN."}, "notes": ["The spectrum is that of independent particles, without local fields or spin–orbit coupling. The free electrons' damping isn't calculated, but taken as 0.1 eV. The transitions between bands are smeared by 0.1 eV, and their lifetimes, which would smooth peaks and dips, are left out.", "A reflectance is a flat surface's at normal incidence, and the colour is that of its mirror reflection in daylight. They and ε are means over polarisations. The film is free-standing and has that mean ε, and the sunlight is AM1.5G. The sphere is far smaller than the wavelength, and a value for a range is a mean over photon energy. The dip is the lowest clear local minimum from 390 to 750 nm, and its place is only rough.", "The lowest plasmon is taken as the first energy at which ε₁ rises through zero with an ε₂ under 2, or under 5 if that zero is sharp. The strongest peak of energy loss can lie far higher. Over 8 eV ε₁ often grazes zero, so the plasmon can be many eV wide, and another zero could have counted. Its energy hasn't been tested against measurement."], "values": {"unscreened_plasma_energy_of_free_electrons_eV": 1.69, "least_unscreened_plasma_energy_over_polarisations_eV": 1.62, "polarisation_of_plasmon_and_onset": "along c", "lowest_plasmon_eV": 15.38, "interband_onset_eV": null, "reflectance_percent": {"450 nm": 45, "550 nm": 51, "633 nm": 50, "650 nm": 51}, "permittivity_at_633_nm": {"ε1": 4.9, "ε2": 20}, "dip_in_reflectance": {"wavelength_nm": 400, "reflectance_percent": 38}, "interband_ε2": {"0.5 eV": 52, "0.75 eV": 31, "1 eV": 25, "1.25 eV": 17, "1.5 eV": 16, "2 eV": 20, "3 eV": 10, "5 eV": 9.1}, "colour_CIELAB": {"L*": 76, "a*": -1, "b*": 6, "C*": 6}, "sunlight_absorbed_by_an_opaque_piece_percent": 51, "daylight_through_a_10_nm_film_percent": 26, "width_of_hyperbolic_range_eV": 0.0, "absorption_of_a_small_sphere_in_water_um2_per_um3": {"400 to 700 nm": 16, "700 to 1350 nm": 5.3}, "mean_interband_ε2_from_800_to_2500_nm": 26}, "structure": {"cell": {"a": 8.505, "c": 6.243}, "sites": [["Sc", "4d", "1/3", "2/3", 0], ["Sc", "6g", 0.2428, 0, 0.25], ["Sn", "6g", 0.6, 0, 0.25], ["S", "2b", 0, 0, 0]], "relaxed_in": "r²SCAN", "starting_structure": "a guess, made by putting other elements into another crystal's structure, and relaxing or resizing it with learned potentials"}, "ground_state": {"method": "r²SCAN", "program": "dft", "energy_above_hull_meV_per_atom": 0, "magnetic_order": "none"}, "notes_on_the_results": {"notes": ["The free electrons' plasma energy is 1.69 eV (1.6 across c and 1.8 along c). The plasmon is given for light polarised along c, where the crystal conducts best. That polarisation's ε₁ first rises through zero at 0.27 eV, but with an ε₂ of 33 that is too damped to count as a plasmon. The lowest zero that is sharp, or has little loss, is the plasmon at 15.38 eV.", "Up to 8 eV, the mean ε₂ of the transitions between bands has a local peak of 22 at 1.8 eV. For light polarised along c, the ε₂ of the transitions between bands is already over 1 at 0.3 eV, the lowest energy that is looked at, so no onset is given. A clear window, in which it stays under 1 just above the plasmon, is looked for only where the plasmon lies under 5 eV.", "At 633 nm, depending on the polarisation, it reflects 49% across c and 52% along c, a contrast of 3 points.", "The absorption of a small sphere of it in water has no strong, clear peak between 0.5 and 5 eV, but rises to 57 μm² per μm³ by 5 eV. The sphere's plasmon needs ε₁ near −3.5 and a small ε₂.", "From 3.98 eV to 4.45 eV, ε₁ is negative for one polarisation and positive for another, and that is the widest of several such stretches. But to count as hyperbolic it has to be larger in size than ε₂ in both, and no such range is 0.05 eV wide. Within that stretch it comes nearest at 4.32 eV, where ε is 2.0 + 11i across c and −1.6 + 8.2i along c."]}, "run_times": {"this_property": ["r²SCAN single point with independent-particle optics (18 atoms, 175 k-points, 266 bands, k·p interpolation between the k-points): 5.2 min on 4 vCPUs (Intel Xeon)."]}}